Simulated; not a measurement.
{"film": "amorphous In–Ga–Zn oxide (In:Ga:Zn = 1:1:2)", "defect": "one H in an oxygen vacancy", "method": "Plane-wave PAW DFT in VASP 6.6.1, with the potentials In_d, Ga_d_GW, Zn, O and H, at 450 eV, in a periodic amorphous cell of about 72 metal atoms, made self-consistent at the one k-point (¼, ¼, ¼). Each run begins with a rough one in PBEsol, which in a charged cell gives a BRMIX warning, as it starts from neutral atoms. Every run is a single point at a structure that r²SCAN relaxed in our DFT code, in a cell that a learned potential had quenched. A defect's structure is a minimum from a search about one site. It needn't be the lowest there, nor its charge the stable one. The cell has one defect for about 100 O, and a uniform background cancels any charge. Its O are matched to the perfect film's by the least movement, which also names any vacant site, and a distance from the defect is from the nearest of that site and its H. r²SCAN and LAK are meta-GGAs, and HSE06 is a screened hybrid. A quadrupole coupling, as NMR sees it, is C_Q = eQV_zz/h, where V_zz is the largest principal value in size of the electric field gradient at the nucleus, with the atoms at rest and no spin. η is that tensor's asymmetry, from 0 to 1, and near 1 the sign of C_Q means little. Q is 2.85783 for ²H, −25.58 for ¹⁷O, 772 for ¹¹⁵In, 107 for ⁷¹Ga and 122 for ⁶⁷Zn, in mb (Pyykkö, Mol. Phys. 116, 1328, 2018), the last good to 8%. The cores are frozen, so their polarisation is left out. The atoms described are any H, any hydroxyl's O, the nearest metal to any H on metal and, where electrons are trapped, the nearby metal or pair of metals whose spheres gain most s electrons in r²SCAN. Beside an H, those must also match the metals that hold the electrons in our DFT code. If that leaves no O or no metal, the most changed one is added, which is that within 4 Å whose 1s level the defect moves most, up or down. In, Ga and Zn count as bonded to O within 2.65, 2.35 and 2.5 Å, and to H within 2.45, 2.2 and 2.25, and H to O within 1.3.", "film's_making": "The film is modelled by 8 cubic, periodic and stoichiometric cells of 162 atoms, with no surface and no hydrogen of their own. A learned potential cooled each from a melt, at 30 K/ps from 1,900 to 700 K, at no pressure. Most compositions were cooled more slowly, but those like this one then tend to crystallise. r²SCAN relaxed the cells to zero pressure, though a cube keeps a shear stress of about 1 GPa, and aged them: it put a vacancy (neutral, and +2) or a proton at each O, or a hydride beside each metal atom, relaxed, undid that and relaxed again, and kept any form that was over 0.04 eV lower with no O–O or metal–metal bond. A wider search can still find lower ones. A sputtered or ALD film isn't made so, and its structure may differ.", "known_errors": "Against PySCF's r²SCAN with all electrons in 11 small molecules, the gradients at In, Ga and Zn were on average 10 to 12% too small with the usual potentials, and 2 to 4% with semicore ones, which free the next s and p shells. With either they were about 4% too small at O, and 3% too large at H. In four cells of amorphous InGaZnO₄, semicore potentials raised In's by 10%, Ga's by 9% and Zn's by 4%. No value here is corrected for that. In five defects' cells with the usual potentials, a cutoff of 600 eV or four k-points moved an element's in r²SCAN by under 1% on average. No larger cell was tried, and no second code has repeated a film.", "lab_check": "Against seven measured couplings of Zn, Ga and O in crystalline oxides and hydroxides, r²SCAN's median miss was 20%, which misses our bar of 15%, LAK's 20% and HSE06's 18%. r²SCAN's were 20 to 26% too small at three Ga, 43% at the one Zn, and up to 17% too large at three O. With semicore potentials, which we tried afterwards, its median miss was 18%. We found none at In or H, or in a film.", "series": "Quadrupole couplings: single H atoms in oxygen vacancies in amorphous In–Ga–Zn oxide (In:Ga:Zn = 1:1:2)", "cell": {"name": "cell 3, site 109", "atoms_with_no_defect": "In18 Ga18 Zn36 O90", "side_Å": 12.61, "film's_density_g/cm³": 5.67}, "charge": "+1", "hydrogen_is": "H on metal", "metals_about_the_vacant_site_in_the_perfect_film": "In2Zn2", "atoms_within_4_Å_of_the_defect_or_described_below,_by_their_numbers_in_this_cell,_xyz_in_Å": "the vacant site: 0.08 0.20 -0.33; H 161: 0.00 0.00 0.00; Zn 50: 1.21 -1.26 -0.15; In 7: -0.18 1.24 1.43; In 16: -1.72 -0.14 -1.98; O 135: -1.49 1.96 -1.83; O 158: 1.80 -1.29 -2.00; O 157: 1.39 2.53 0.68; O 143: -1.56 0.12 2.58; Zn 63: 2.39 2.05 -0.93; O 74: 0.46 -3.01 0.11; O 147: -3.06 -0.10 -0.11; O 116: 2.75 -1.05 0.93; O 124: 1.58 1.87 -2.66; Zn 65: -2.54 -1.27 1.64; O 127: -1.62 -2.24 -1.94; O 153: -1.80 2.68 1.04; Ga 22: 0.02 2.79 -2.60; O 128: 1.13 1.22 3.10; Zn 61: 1.73 -0.02 -3.43; O 125: -0.45 0.02 -3.83; Ga 25: -1.24 -3.33 -0.46; O 160: 3.86 0.94 -0.83; Zn 42: -3.48 1.65 0.62", "nuclei": [{"nucleus": "²H of atom 161", "is": "an H on metal", "neighbours_(and_how_many_O_each_metal_has)": "Zn at 1.75 Å (3 O), In at 1.90 Å (4 O); nearest O at 2.97 and 2.99 Å", "C_Q_MHz": {"r²SCAN": 0.046, "LAK": 0.048, "HSE06": 0.048}, "η": {"r²SCAN": 0.55, "LAK": 0.54, "HSE06": 0.56}}, {"nucleus": "¹⁷O of atom 157", "is": "the most changed O within 4 Å", "neighbours_(and_how_many_O_each_metal_has)": "Zn at 1.96 Å (4 O), In at 2.17 Å (4 O), In at 2.18 Å (6 O), In at 2.22 Å (5 O)", "from_the_defect_Å": 2.86, "in_the_perfect_film": "Zn at 2.01 Å (4 O), In at 2.15 Å (6 O), In at 2.17 Å (5 O), In at 2.19 Å (5 O)", "moved_from_there_Å": 0.02, "in_the_perfect_film_in_r²SCAN": {"C_Q_MHz": -1.46, "η": 0.68}, "C_Q_MHz": {"r²SCAN": 1.77, "LAK": 1.67, "HSE06": 1.82}, "η": {"r²SCAN": 0.69, "LAK": 0.61, "HSE06": 0.78}}, {"nucleus": "⁶⁷Zn of atom 50", "is": "the nearest metal to an H on metal", "neighbours": "O at 1.89, 1.92 and 1.94 Å; H at 1.75 Å; nearest metal Ga at 2.92 Å", "from_the_defect_Å": 1.75, "in_the_perfect_film": "O at 1.89, 1.92, 1.98 and 2.00 Å; nearest metal Zn at 2.84 Å", "moved_from_there_Å": 0.14, "in_the_perfect_film_in_r²SCAN": {"C_Q_MHz": 14.8, "η": 0.95}, "C_Q_MHz": {"r²SCAN": 19.7, "LAK": 19.5, "HSE06": 19.7}, "η": {"r²SCAN": 0.49, "LAK": 0.5, "HSE06": 0.51}}], "other_atoms_within_4_Å": {"columns": "the atom (and its neighbours), its distance from the defect in Å, C_Q in MHz in the perfect film in r²SCAN, the same here in r²SCAN, LAK and HSE06, and η here in r²SCAN", "rows": ["In 7 (4 O and 1 H, was 5 O) 1.90 180 152 150 160 0.73", "In 16 (5 O, was 6 O) 2.46 -189 -250 -249 -265 0.81", "O 135 (InGaZn) 2.80 3.90 4.39 4.14 4.55 0.33", "O 158 (GaZn2) 2.83 4.16 4.65 4.33 4.86 0.58", "O 143 (InZn3) 3.02 1.17 1.17 1.10 -1.24 0.92", "Zn 63 (4 O) 3.02 24.6 32.3 33.0 33.0 0.28", "O 74 (GaZn2) 3.05 5.12 5.16 4.81 5.34 0.45", "O 147 (In2Zn2) 3.07 -2.29 -2.29 -2.24 -2.44 0.57", "O 116 (In2Zn) 3.09 4.65 5.46 5.07 5.73 0.47", "O 124 (GaZn2) 3.24 -3.35 3.44 3.16 3.62 0.58", "Zn 65 (5 O) 3.28 -26.0 -27.6 -28.1 -28.8 0.48", "O 127 (In2Ga) 3.38 3.29 3.59 3.35 3.78 0.78", "O 153 (In2GaZn) 3.39 2.15 -2.02 -1.93 -2.10 0.93", "Ga 22 (4 O) 3.44 16.4 16.1 16.0 16.8 0.57", "O 128 (In4) 3.52 -1.90 -2.02 -1.89 -2.15 0.58", "Zn 61 (5 O) 3.52 14.8 14.5 14.8 15.1 0.49", "O 125 (InGaZn2) 3.54 3.43 -3.43 -3.36 -3.59 0.98", "Ga 25 (4 O) 3.59 -8.8 -10.5 -10.5 -11.0 0.34", "O 160 (GaZn2) 3.88 4.83 4.69 4.36 4.86 0.75", "Zn 42 (4 O) 3.90 -5.7 -5.8 -5.7 -5.9 0.10"]}, "run_times": ["r²SCAN ground state, with core levels and field gradients, in VASP, 2 runs (162 atoms): 491 to 668 s each on 16 vCPUs (Intel Xeon).", "LAK ground state, with core levels and field gradients, in VASP (162 atoms): 654 s on 16 vCPUs (Intel Xeon).", "HSE06 ground state, with core levels and field gradients, in VASP (162 atoms): 2,904 s on 16 vCPUs (Intel Xeon)."]}